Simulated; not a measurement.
{"step": "cyclo[CCH(O)CH2CHCHCH]* + O* → cyclo[CCH(O)CHCHCHCH]* + OH*", "face": "Ru(10-11)", "about": "Part of a network of reactions for the thermal atomic layer deposition of Ru on itself. The slab was cut from the crystal at rev-vdW-DF2's lattice (a = 2.711, c = 4.276 Å), and is 6.5 Å thick, with its lowest 50% of atoms held. In rev-vdW-DF2 its surface energy is 10% above that of the lowest face that was tried, (0001). In rev-vdW-DF2's tests of this slab with Cl, CO and an adatom, a finer k-mesh than the energies' moved an energy of adsorption by up to 0.02 eV (1.0%), a wider cell (where the site was the same) by 0.008 eV (0.4%), and more held layers by 0.09 eV (4.8%), where the percentages are of those energies' mean size.", "method": "Plane-wave PAW DFT in our DFT code. rev-vdW-DF2 made the structures and vibrations, from starts that learned potentials proposed, and r²SCAN+rVV10, optB88-vdW and RPBE are single points on those structures. optB88-vdW is close kin to rev-vdW-DF2, so their agreement shows little, and RPBE has no dispersion, so it binds large fragments too weakly. A star marks what is adsorbed. Each fragment is alone in its cell on a clean face, where a film that grows is crowded and rough. Energies are electronic, with no zero-point energy unless they say so. The slab is Ru56, with its lowest 28 atoms held, in a cell of 0.93 nm² by 25 Å, with a dipole correction. Its k-mesh is 2×2 shifted for structures and 3×3 for energies, which are extrapolated from a Gaussian smearing of 0.2 eV. Each energy had a search for lower electronic states. rev-vdW-DF2's also tested for a magnet, and the other methods have spin only where it found one. Wavenumbers are with the slab held still, so by the reduced mass the stretch of a bond to one of its atoms is too low, by up to about half where that atom is much the lighter. Reactants and products are each at their lowest found, and apart, from runs that aren't among those timed here. Atoms count as bonded within 1.22 times the sum of their covalent radii plus 0.1 Å, and hollows of different stacking aren't told apart.", "search": "The learned potential PET-MAD began 18 scans and 40 guesses with the bonds half made, and refined the lowest, which it also tried at 24 other places. Another learned potential climbed from 32 copies of the lowest tops. DFT tried 3 of the lowest paths, and a lower one may exist. Moves between sites and conformers are taken to be faster than the step. One calculator jumped between all these structures, which is the likely cause of any warning on its trajectory's energy.", "known_errors": ["Against 15 barriers of small molecules on Ru, Rh, Ir and NiAl, derived from measurements (three are those of functionals that match molecular beams, one of them RPBE), the mean absolute error was 0.41 eV (46% of the mean size) in rev-vdW-DF2, 0.50 (55%) in r²SCAN+rVV10, 0.35 (39%) in optB88-vdW and 0.16 (18%) in RPBE. On average rev-vdW-DF2 put the 7 from the gas 0.56 eV (77%) too low, the 5 splittings on the surface 0.29 eV (31%) too low and the 3 recombinations 0.28 eV (22%) too high. In rev-vdW-DF2, 29 differences between them of over 0.2 eV (0.87 on average) were 58% off, and 86% had the right sign. So rev-vdW-DF2 missed our pass mark (0.2 eV and 25%, with differences under 50% off and 85% right in sign). RPBE met it. Trends between faces are barely tested. No measured case had a halogen, a precursor or a large ligand, or was on Mo or a silicide.", "A random 162 steps were searched again on PET-MAD alone, about three times as hard and from another seed. In rev-vdW-DF2 its top was over 0.1 eV lower (about 14% of a typical barrier) in 24, and that much higher in 11. Only 10 of the lower ones were converged saddles that lead to the products, and those were at most 0.5 eV lower.", "As a test of the program alone, VASP made r²SCAN+rVV10 single points on the same structures for 1099 steps of smaller fragments without spin. Its barriers differed from our DFT code's by a mean 0.004 eV (0.6% of their mean size), and by at most 0.03."], "outcome": "The top is a saddle that was converged on DFT's forces, with a negative curvature along its mode. DFT relaxations from its two sides gave the structures before and after it. Those could stop at 0.05 eV/Å, so either may be a shelf and no true minimum.", "top_above_the_reactants_eV": {"rev-vdW-DF2": 1.64, "r²SCAN+rVV10": 1.66, "optB88-vdW": 1.63, "RPBE": 1.66, "range": "0.03 eV, 2% of their mean size (0.03 eV without RPBE)"}, "reaction_energy_eV": {"rev-vdW-DF2": 0.11, "r²SCAN+rVV10": 0.02, "optB88-vdW": 0.15, "RPBE": 0.23, "range": "0.21 eV, 165% of their mean size (0.13 eV without RPBE)", "signs": "too near zero to tell"}, "rates": {"about": "By transition-state theory, at kT/h over the highest in free energy of the top and the two sides, with no tunnelling, diffusion or count of equivalent paths. Where two fragments meet, a constant is per site, and is to be multiplied by both coverages. The adsorbate's atoms vibrate harmonically on a rigid slab, with imaginary modes and those under 50 cm⁻¹ raised to that, which understates the entropy of what is loosely bound.", "°C": [200, 300, 400], "forward": {"rev-vdW-DF2_zero_point_change_to_the_top_eV": -0.15, "rev-vdW-DF2_prefactor_over_the_top_at_300_°C_per_s": "1.3e+13", "log10_rate_constant_per_s": {"rev-vdW-DF2": [-2.8, 0.0, 2.0], "r²SCAN+rVV10": [-3.1, -0.2, 1.8], "optB88-vdW": [-2.8, 0.1, 2.1], "RPBE": [-3.1, -0.2, 1.8], "range": [0.3, 0.3, 0.3], "range_without_RPBE": [0.3, 0.3, 0.3]}}, "backward": {"rev-vdW-DF2_zero_point_change_to_the_top_eV": -0.13, "rev-vdW-DF2_prefactor_over_the_top_at_300_°C_per_s": "6.3e+12", "log10_rate_constant_per_s": {"rev-vdW-DF2": [-2.1, 0.5, 2.3], "r²SCAN+rVV10": [-3.3, -0.5, 1.5], "optB88-vdW": [-1.6, 0.9, 2.7], "RPBE": [-1.1, 1.4, 3.1], "range": [2.2, 1.9, 1.6], "range_without_RPBE": [1.7, 1.4, 1.2]}}}, "in_rev-vdW-DF2": {"apart": {"cyclo[CCH(O)CH2CHCHCH]*": "O to 2 Ru; C to 2 Ru; C to 1 Ru (×3)", "O*": "O to 3 Ru", "OH*": "O to 3 Ru", "cyclo[CCH(O)CHCHCHCH]*": "O to 2 Ru; C to 2 Ru (×2); C to 1 Ru (×3)"}, "along_the_path": {"before": {"eV_against_the_top_on_the_structures_mesh": -0.61, "parting_C11–H12_Å": 1.1, "forming_H12–O14_Å": 2.2, "bonded": "O to 2 Ru; C to 2 Ru; C to 1 Ru; O to 3 Ru"}, "top": {"eV_against_the_top_on_the_structures_mesh": 0.0, "parting_C11–H12_Å": 1.39, "forming_H12–O14_Å": 1.19, "bonded": "O to 2 Ru; C to 2 Ru (×2); C to 1 Ru; O to 3 Ru"}, "after": {"eV_against_the_top_on_the_structures_mesh": -0.16, "parting_C11–H12_Å": 1.9, "forming_H12–O14_Å": 0.99, "bonded": "O to 2 Ru; C to 2 Ru (×2); H to 1 Ru; C to 1 Ru; O to 3 Ru"}}, "at_the_top": {"bonds_to_the_slab_Å": {"O1–Ru(s)": [2.07, 2.13], "C4–Ru(s)": [2.05, 2.1], "C5–Ru(s)": [2.2, 2.44], "C7–Ru(s)": [2.45], "O14–Ru(s)": [2.04, 2.07, 2.12]}, "own_bonds_Å": {"O1–C2": 1.48, "C2–C4": 1.51, "C4–C5": 1.45, "C5–H6": 1.14, "C5–C7": 1.46, "C7–C9": 1.41, "C2–C11": 1.52, "C9–C11": 1.41, "C11–H12": 1.39, "H12–O14": 1.19}, "bader_charge_e": -1.6, "bader_charges_e": {"O1": -0.94, "C2": 0.44, "C4": -0.3, "C5": -0.17, "C7": -0.13, "C9": -0.01, "C11": -0.15, "O14": -0.96}, "work_function_eV": {"clean": 5.2, "with_it": 4.31}, "d_band_centre_of_the_bonded_atoms_when_clean_eV": -1.38, "largest_move_of_a_slab_atom_Å": 0.15, "wavenumbers_cm-1": "1169i 121 144 209 217 279 296 319 360 387 440 487 500 513 569 603 650 675 766 810 849 899 904 940 947 1006 1041 1100 1119 1133 1226 1234 1261 1270 1330 1382 1484 2468 2879 2977 3016 3061", "structure_Å": "O1 0.00 0.00 1.54; C2 0.22 -1.22 2.34; H3 -0.61 -1.21 3.08; C4 0.11 -2.45 1.46; C5 1.06 -3.54 1.57; H6 0.63 -4.60 1.59; C7 2.35 -3.35 2.21; H8 2.96 -4.23 2.49; C9 2.51 -2.18 3.00; H10 3.41 -2.09 3.60; C11 1.56 -1.14 3.07; H12 2.26 -0.23 2.28; H13 1.57 -0.53 3.98; O14 2.78 0.30 1.35; Ru(s) 1.28 0.29 -0.14; Ru(s) -1.44 0.29 0.10; Ru(s) 1.22 -2.43 -0.33; Ru(s) -1.43 -2.48 0.10; Ru(s) 1.24 -5.15 -0.26; Ru(s) 3.49 -3.75 0.08; Ru(s) 3.49 1.71 0.01; Ru(s) 3.55 -1.04 0.02"}}, "run_times": ["a search for a fragment's poses with the learned potential PET-MAD (69 atoms): 480 s on 16 vCPUs (AMD EPYC).", "a search for a step's saddles with the learned potential PET-MAD (70 atoms): 1,238 s on 16 vCPUs (AMD EPYC).", "rev-vdW-DF2 search for a saddle and its ends in our DFT code, with the learned potential PET-MAD choosing the steps, 2 runs (70 atoms): 391 to 691 s each on 16 vCPUs (AMD EPYC).", "rev-vdW-DF2 relaxation of a slab in our DFT code (56 atoms): 27 s on 16 vCPUs (AMD EPYC).", "rev-vdW-DF2 single point on a slab in our DFT code, with a search for lower electronic states, 3 runs (56 to 70 atoms): 19 to 564 s each on 16 vCPUs (AMD EPYC, Intel Xeon).", "r²SCAN+rVV10 single point on a slab in our DFT code, with a search for lower electronic states, 2 runs (56 to 70 atoms): 107 to 217 s each on 16 vCPUs (AMD EPYC).", "optB88-vdW single point on a slab in our DFT code, with a search for lower electronic states, 2 runs (56 to 70 atoms): 39 to 68 s each on 16 vCPUs (AMD EPYC, Intel Xeon).", "RPBE single point on a slab in our DFT code, with a search for lower electronic states, 2 runs (56 to 70 atoms): 29 to 42 s each on 16 vCPUs (AMD EPYC).", "searches for saddles and their ends with a learned potential, and not DFT (70 atoms): 6 s on one shared H100.", "rev-vdW-DF2 force constants of an adsorbate by finite differences in our DFT code, 3 runs (70 atoms): 413 to 951 s each on 16 vCPUs (AMD EPYC, Intel Xeon)."]}